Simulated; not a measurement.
{"formula": "Bi2MoO6", "space_group": "Pca2_1", "property": "surface energy and band edges", "of": {"face": "(1 1 0)", "termination": "O, with BiO2 at 0.17 Å beneath it as cut"}, "method": {"name": "r²SCAN on a slab, with HSE06 for the band edges that are marked so", "program": "dft", "known_error": "In our tests on ten faces, ionisation energies were on average 0.4 eV off in HSE06 and 0.8 in r²SCAN, and up to 1.1 and 1.7 too low (MgO), and seven faces' affinities 0.3 and 0.4 eV off on average, and up to 0.9 and 1.2; the surface energy is untested."}, "notes": ["The band edges are the crystal's own, and leave out the face's states in the gap.", "The cut breaks 12.5 Bi–O (2.18 to 2.59 Å) and 4.2 Mo–O (2.29 Å) bonds per nm², for the two new faces together.", "The slab is bare and stoichiometric. A learned potential (PET-OMat) chose its cut and starting positions, from which r²SCAN relaxed it, with its middle held. A reconstruction may have been missed."], "caution": "Some of these results are doubtful; see the notes after them.", "values": {"surface_energy_J_per_m2": 0.51, "ionisation_energy_eV": 6.47, "electron_affinity_eV": 4.07, "ionisation_energy_hse06_eV": 6.99, "electron_affinity_hse06_eV": 3.79, "gap_at_face_eV": 2.24, "empty_surface_states_below_conduction_bottom_eV": 0.15, "tensile_surface_stress_averaged_over_directions_N_per_m": -0.4, "outer_atoms_move_out_from_slab_middle_A": {"O": -0.09}}, "structure": {"cell": {"a": 5.54, "b": 16.318, "c": 5.551}, "sites": [["Bi", "4a", 0.0256, 0.0772, 0.0126], ["Bi", "4a", 0.0234, 0.5771, 0.5], ["Mo", "4a", 0.0073, 0.7496, 0.9806], ["O", "4a", 0.0723, 0.6431, 0.8836], ["O", "4a", 0.0816, 0.1445, 0.4004], ["O", "4a", 0.1973, 0.272, 0.7145], ["O", "4a", 0.2228, 0.7713, 0.6375], ["O", "4a", 0.2352, -0.0003, 0.7257], ["O", "4a", 0.2356, 0.4997, 0.211]], "relaxed_in": "r²SCAN", "starting_structure": "a measured one from the Crystallography Open Database", "slab": {"atoms": 108, "thickness_A": 15.7, "surface_cell": {"a": 5.55, "b": 17.23, "gamma": 90.0}}}, "ground_state": {"method": "r²SCAN", "program": "dft", "energy_above_hull_meV_per_atom": 0, "magnetic_order": "none"}, "notes_on_the_results": {"notes": ["The surface energy isn't converged with thickness: a thinner slab gives 0.57 J/m².", "The surface stress isn't converged with thickness: a thinner slab gives 0.2 N/m.", "The values leave out spin–orbit coupling, which takes the crystal's gap from 2.39 to 2.39 eV, and can move both band edges.", "The remaining notes are on the crystal's structure and ground state.", "Only estimates put some other structures of this formula higher, so one may still be lower. They rest partly on a stored DFT result in the DFT code's r²SCAN+rVV10, shifted by a fit to the scale of the DFT code's r²SCAN, and partly on a structure that a learned potential relaxed, and DFT didn't.", "Without spin–orbit coupling, a wide gap in r²SCAN of an oxide of Bi is typically within about 10% of the measured edge of absorption."]}, "run_times": {"this_property": ["The learned potential PET-OMat, first guess at the structure, which DFT may not use (36 atoms): 16 s on 4 vCPUs (AMD EPYC).", "The learned potential PET-OMat, screening and relaxations of candidate slabs, 6 runs: from 2.6 min (at most 128 atoms, 1 face) to 15 min (at most 128 atoms, 12 faces) on 16 vCPUs (AMD EPYC), summing to 35 min.", "r²SCAN relaxation in a fixed cell, 6 runs (3 k-points, cell with vacuum): from 46 s (72 atoms, 9 steps) to 1.8 min (108 atoms, 9 steps) on 16 vCPUs, summing to 7.7 min.", "r²SCAN single point, 15 runs: from 22 s (72 atoms, 3 k-points, cell with vacuum) to 16 min (180 atoms, 28 k-points, cell with vacuum) on 16 vCPUs, summing to 42 min.", "r²SCAN single point, 4 runs (36 atoms): from 40 s (40 k-points) to 1.7 min (42 k-points) on 4 vCPUs, summing to 5.2 min.", "r²SCAN single point with band energies, 3 runs (108 atoms, 8 k-points, cell with vacuum): from 3.1 min (bands at 22 k-points) to 3.2 min (bands at 18 k-points) on 16 vCPUs (AMD EPYC), summing to 9.5 min.", "r²SCAN single point with band energies (36 atoms, 18 k-points, bands at 1 k-point): 19 s on 4 vCPUs (AMD EPYC).", "HSE06 single point with band energies (36 atoms, 18 k-points, bands at 2 k-points): 87 s on 16 vCPUs (AMD EPYC).", "HSE06 single point (72 atoms, 3 k-points, cell with vacuum): 10 min on 32 vCPUs (AMD EPYC).", "HSE06 single point, 2 runs (72 atoms, 3 k-points, cell with vacuum): 25 to 29 min each on 16 vCPUs (AMD EPYC).", "Together these used 46 vCPU-hours.", "These runs were for 5 cuts of its faces together."]}}